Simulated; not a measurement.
{"formula": "MgSi2B12", "space_group": "Pnma", "property": "self-trapping of a carrier as a small polaron", "of": {"carrier": "electron"}, "method": {"name": "r²SCAN supercell at one k-point, searched from several distortions in PBEsol, with the carrier's self-interaction avoided by taking its energy from an orbital of the distorted, neutral cell and its forces from a run with a twentieth of it", "program": "VASP 6.6.1, with our DFT code for the permittivities", "known_error": "In 34 cases in oxides and halides, of which only three were free holes, it agreed with measurement on whether a carrier traps itself."}, "notes": ["A starting distortion around a single atom was calculated for B, and for no other element. A lower state may have been missed, since the starting structures covered three of the eight sites of B.", "Only a few of the crystal's bonds and sites were distorted, so a trap elsewhere isn't ruled out.", "The remaining notes are on the crystal's structure and ground state.", "The gap in r²SCAN is typically 20 to 30% too narrow, by our tests."], "values": {"trapping_energy_eV": 0.0}, "structure": {"cell": {"a": 11.003, "b": 6.113, "c": 8.377}, "sites": [["Mg", "4c", 0.0709, 0.25, 0.1589], ["Si", "4c", 0.0817, 0.25, 0.8679], ["Si", "4c", 0.4155, 0.25, 0.1012], ["B", "4c", 0.1007, 0.25, 0.4454], ["B", "4c", 0.1534, 0.25, 0.6487], ["B", "4c", 0.3526, 0.25, 0.3454], ["B", "4c", 0.403, 0.25, 0.5569], ["B", "8d", 0.1693, 0.5148, 0.9668], ["B", "8d", 0.1728, 0.017, 0.5301], ["B", "8d", 0.2082, 0.5919, 0.1662], ["B", "8d", 0.213, 0.091, 0.3335]], "relaxed_in": "r²SCAN", "starting_structure": "a measured one from the Crystallography Open Database"}, "ground_state": {"method": "r²SCAN", "program": "our DFT code", "energy_above_hull_meV_per_atom": 0, "magnetic_order": "none"}, "notes_on_the_results": {"notes": ["The supercell has 120 atoms, and its images lie 10.4 Å apart. In that cell, at one mean-value k-point, away from Γ, VASP relaxed five starting distortions with PBEsol, in which none bound the electron, and then the likeliest of them with r²SCAN. In r²SCAN, at that k-point, the undistorted cell's lowest empty orbital is 93% on B and 7% on Mg, counting only what lies within spheres about the atoms, which would miss much of it if it is s-like.", "No self-trapped electron was found. From the likeliest starting structure it spread too far to count as localised in both functionals, even when the forces that it exerts on the atoms were artificially increased. So the trapping energy is given as 0. A large polaron, wider than the cell, isn't ruled out."]}, "run_times": {"this_property": ["Our DFT code, r²SCAN single point (60 atoms, 16 k-points): 11 s on 4 vCPUs (AMD EPYC).", "Our DFT code, r²SCAN DFPT Γ-point phonons, permittivity and Born charges with their ground state (60 atoms, 36 k-points, further k-points of its own for the field's response): 2.7 min on 16 vCPUs (Intel Xeon)."]}}